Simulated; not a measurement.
{"material": "amorphous SiO₂/largely crystalline HfO₂ with an oxide layer of 50% Cs and 50% Tl", "family": "dipole layers between amorphous silica and largely crystalline hafnia", "design": {"dopant": "Tl", "codopant": "Cs", "share": 50}, "added_cations_1e14_per_cm2": {"Cs": 3.63, "Tl": 3.63}, "method": "Learned potentials made this structure. NEP89 quenched the two films, and PET-MAD relaxed them, and then, with every mass set to 25 u, melted the middle of the stack at 5000 K, held it at 3200 K for 4.5 ps, cooled it to 1400 K in 9 ps and then to 100 K, and relaxed it. r²SCAN at 500 eV (PAW, Γ point, dipole correction) then relaxed it for up to 12 steps, towards 0.12 eV/Å. Atoms tagged 0 stayed where the potentials put them, and those tagged 2 moved as one body. The undoped stacks' and crystalline oxides' values were calculated beforehand in the DFT code, with the same PAW files. A threshold shift is the vacuum step of a blank, which is the same stack with a layer of HfO₂, less this stack's.", "check_against_measurements": "This method missed its check: for six elements, differences between mean shifts were 0.32 V off, where 0.25 was allowed and predicting no change gives 0.44. That supports a large change's direction, and not its size. The other quantities are unchecked. No measured shift was compared for Cs. No measured shift was compared for Tl.", "limits": "There is no silicon channel, gate metal or fixed charge, and the layer was put at the interface by hand. The potentials have no explicit long-range electrostatics. PET-MAD's energies favour large dipoles more than r²SCAN's do, so it probably exaggerates differences between layers. The slab's free faces can set its gap. The melt's height is fixed by an assumed volume for each oxide, which the added thickness mostly repeats.", "note": "This is one small glass. Its step scatters from glass to glass by 0.6 to 1.2 V, depending on the layer, so only the mean of many is a prediction. A state's shares are as the DFT code divides it among the atoms, and another division would give other shares.", "zero_of_the_shifts": "The blank only adds HfO₂ to HfO₂, which should shift nothing, yet its vacuum step lies 0.26 ± 0.05 V from that of the stack with no layer, for an unknown cause. So the zero of these shifts is unsure by about that much, and those from the blank were mostly more negative than the measured ones.", "threshold_shift_of_all_cells_V": {"mean": -1.722, "standard_error": 0.103, "cells": 122, "mean_from_the_stack_with_no_layer": -1.457}, "r2SCAN": {"vacuum_step_hafnia_less_silica_eV": 0.543, "slab_gap_eV": 2.758, "highest_filled_state_shares": {"O": 0.61, "Si": 0.0, "Hf": 0.04, "Tl": 0.32, "Cs": 0.03}, "lowest_empty_state_shares": {"O": 0.51, "Si": 0.1, "Hf": 0.02, "Tl": 0.2, "Cs": 0.17}, "threshold_shift_V": -1.291, "largest_force_left_eV_per_angstrom": 0.206, "dopants": {"Cs": {"effective_coordination_number": 4.27, "oxygen_bond_angstrom": 3.0, "share_of_its_oxygens_on_Si": 0.59, "share_of_its_oxygens_on_Hf": 0.41}, "Tl": {"effective_coordination_number": 2.91, "oxygen_bond_angstrom": 2.48, "share_of_its_oxygens_on_Si": 0.1, "share_of_its_oxygens_on_Hf": 0.9}}, "Si_O_Si_bridges": 48, "oxygens_on_one_Si": 1, "O_O_bonds": 0}, "structure_from_the_learned_potentials": {"cell_angstrom": [10.5, 10.5, 30.0], "elements": "O Si Si O Si Si O O O O O O O O Si Si O Si O O Si O Si O O O O O O O O O Si Si Si Si O Si O O O O O O O O O Si Si Si O O Si O Si Si Si O O Si O Si O O O O O O O O Si O O O O Hf O Hf Hf O O Hf O O Hf O O O O O O O O O Hf O O O O Hf Hf O Hf Hf Hf O O Hf O Hf O O Hf Hf Hf O Hf O Hf Hf O Hf O O O O O O O O O O O O Hf O O Hf O O Hf Hf O O Tl Cs Tl O O Tl O Cs O Cs Tl Cs", "tags": "001111010100100111101010100001111000001110011111100001000101111000001001212112212111211222221112121212211222212222211212111111122121111222211212111111111111", "positions_angstrom": [[3.792, 8.636, 7.779], [7.759, 6.128, 6.046], [9.903, 0.938, 9.464], [5.343, 9.504, 12.346], [10.439, 8.735, 8.993], [1.797, 9.866, 11.034], [2.529, 9.743, 5.85], [4.063, 5.288, 9.987], [0.84, 8.974, 7.654], [9.685, 7.301, 9.15], [9.82, 1.981, 8.182], [0.315, 0.647, 6.162], [0.879, 8.692, 10.31], [5.934, 2.507, 5.756], [5.158, 8.145, 8.521], [5.848, 0.517, 11.909], [9.928, 1.674, 12.996], [3.166, 1.187, 9.213], [4.665, 1.592, 12.26], [5.305, 6.587, 8.138], [1.024, 1.246, 13.32], [7.894, 6.068, 7.657], [4.818, 5.348, 11.434], [7.062, 10.428, 5.71], [6.538, 3.051, 9.818], [6.581, 5.103, 5.598], [7.075, 1.338, 7.908], [5.059, 8.904, 5.473], [7.426, 7.683, 5.637], [5.084, 8.298, 10.101], [2.843, 8.578, 11.718], [6.172, 0.522, 10.336], [7.461, 4.088, 10.673], [0.003, 4.905, 6.185], [1.467, 10.311, 6.935], [2.9, 5.617, 5.979], [6.392, 8.9, 7.778], [5.436, 4.038, 6.064], [8.124, 3.375, 11.985], [4.63, 6.8, 12.165], [8.82, 1.448, 10.551], [0.161, 3.307, 6.032], [8.515, 2.015, 5.859], [6.411, 5.177, 11.277], [1.361, 10.367, 12.536], [0.799, 0.718, 10.24], [3.113, 2.521, 10.224], [8.588, 1.807, 12.102], [6.1, 1.612, 9.136], [7.073, 1.446, 6.29], [10.377, 5.223, 7.784], [4.625, 1.343, 8.488], [3.629, 8.592, 6.143], [8.648, 4.909, 9.872], [6.535, 8.962, 6.139], [9.963, 1.967, 6.562], [4.356, 5.309, 8.403], [2.077, 2.412, 12.681], [9.2, 5.596, 5.464], [3.452, 2.616, 11.833], [3.154, 10.454, 10.264], [4.408, 8.354, 11.571], [9.378, 9.954, 8.995], [1.372, 5.433, 5.511], [4.016, 4.548, 5.392], [2.956, 5.472, 7.605], [5.168, 4.098, 7.679], [2.117, 0.875, 8.009], [1.277, 1.096, 14.881], [3.246, 7.139, 5.572], [9.157, 5.873, 8.637], [7.284, 0.913, 12.65], [4.272, 7.483, 24.608], [2.402, 3.948, 18.945], [0.775, 10.297, 24.563], [6.079, 0.112, 20.445], [4.285, 9.21, 21.008], [0.774, 3.678, 23.073], [4.275, 8.929, 23.086], [7.7, 2.828, 17.037], [6.026, 5.092, 22.591], [2.501, 5.323, 20.387], [9.75, 1.275, 18.793], [5.929, 9.22, 18.931], [4.273, 3.677, 23.075], [4.224, 3.964, 20.847], [0.794, 3.958, 20.988], [6.026, 10.342, 22.601], [0.773, 5.043, 24.548], [7.772, 10.297, 24.562], [7.776, 5.044, 24.548], [2.524, 5.091, 22.592], [7.738, 3.946, 20.936], [0.756, 1.207, 20.881], [2.547, 0.118, 20.495], [7.771, 2.239, 24.604], [0.521, 6.374, 20.03], [7.771, 7.484, 24.606], [6.002, 1.428, 18.828], [6.023, 6.339, 24.178], [7.575, 7.956, 18.924], [4.272, 2.237, 24.606], [0.774, 8.931, 23.088], [0.761, 2.564, 19.427], [7.732, 2.675, 18.963], [2.525, 2.562, 22.791], [9.524, 7.816, 22.796], [7.774, 8.93, 23.087], [9.523, 10.343, 22.606], [6.001, 5.293, 20.45], [6.023, 7.816, 22.795], [2.523, 10.344, 22.604], [9.523, 6.338, 24.178], [9.522, 1.096, 24.187], [2.523, 6.339, 24.178], [0.861, 9.175, 20.843], [9.484, 5.155, 20.525], [0.774, 2.239, 24.603], [9.504, 10.454, 20.444], [6.023, 1.092, 24.185], [2.722, 9.286, 18.947], [1.012, 8.101, 18.961], [5.807, 6.682, 18.899], [4.286, 1.207, 20.637], [0.811, 8.404, 17.036], [9.589, 3.885, 18.977], [7.846, 1.184, 20.514], [9.523, 2.564, 22.792], [4.278, 10.295, 24.56], [2.69, 6.763, 18.866], [4.275, 5.043, 24.548], [7.944, 6.39, 20.183], [4.24, 6.461, 20.868], [4.259, 2.686, 17.068], [4.285, 7.911, 19.464], [9.524, 5.091, 22.59], [6.022, 2.564, 22.792], [7.772, 3.678, 23.073], [2.524, 7.817, 22.796], [6.008, 3.95, 18.99], [4.243, 2.642, 19.093], [2.524, 1.094, 24.186], [7.725, 9.195, 20.932], [0.774, 7.483, 24.607], [2.256, 3.153, 16.095], [9.644, 5.266, 16.404], [6.045, 1.28, 16.322], [2.398, 1.461, 18.904], [9.482, 8.938, 19.028], [9.589, 10.203, 16.68], [7.887, 7.477, 17.108], [6.927, 8.546, 14.72], [4.028, 4.135, 12.208], [1.184, 5.806, 11.255], [2.613, 9.52, 15.984], [5.712, 5.139, 16.43]]}, "structure_after_r2SCAN": {"cell_angstrom": [10.5, 10.5, 30.0], "elements": "O Si Si O Si Si O O O O O O O O Si Si O Si O O Si O Si O O O O O O O O O Si Si Si Si O Si O O O O O O O O O Si Si Si O O Si O Si Si Si O O Si O Si O O O O O O O O Si O O O O Hf O Hf Hf O O Hf O O Hf O O O O O O O O O Hf O O O O Hf Hf O Hf Hf Hf O O Hf O Hf O O Hf Hf Hf O Hf O Hf Hf O Hf O O O O O O O O O O O O Hf O O Hf O O Hf Hf O O Tl Cs Tl O O Tl O Cs O Cs Tl Cs", "tags": "001111010100100111101010100001111000001110011111100001000101111000001001212112212111211222221112121212211222212222211212111111122121111222211212111111111111", "positions_angstrom": [[3.792, 8.636, 7.779], [7.759, 6.128, 6.046], [9.89, 0.944, 9.472], [5.348, 9.51, 12.327], [10.439, 8.74, 9.0], [1.797, 9.88, 11.051], [2.529, 9.743, 5.85], [4.036, 5.302, 9.973], [0.84, 8.974, 7.654], [9.683, 7.305, 9.144], [9.82, 1.981, 8.182], [0.315, 0.647, 6.162], [0.869, 8.71, 10.32], [5.934, 2.507, 5.756], [5.158, 8.145, 8.521], [5.845, 0.518, 11.885], [9.92, 1.71, 12.922], [3.165, 1.195, 9.215], [4.658, 1.596, 12.208], [5.305, 6.587, 8.138], [1.007, 1.312, 13.289], [7.894, 6.068, 7.657], [4.798, 5.362, 11.417], [7.062, 10.428, 5.71], [6.525, 3.056, 9.802], [6.581, 5.103, 5.598], [7.075, 1.338, 7.908], [5.059, 8.904, 5.473], [7.426, 7.683, 5.637], [5.083, 8.301, 10.095], [2.843, 8.599, 11.716], [6.181, 0.507, 10.312], [7.441, 4.1, 10.656], [0.003, 4.905, 6.185], [1.467, 10.311, 6.935], [2.9, 5.617, 5.979], [6.392, 8.9, 7.778], [5.436, 4.038, 6.064], [8.096, 3.402, 11.968], [4.598, 6.804, 12.15], [8.792, 1.473, 10.524], [0.161, 3.307, 6.032], [8.515, 2.015, 5.859], [6.389, 5.199, 11.221], [1.352, 10.408, 12.532], [0.788, 0.725, 10.229], [3.116, 2.535, 10.194], [8.561, 1.832, 12.082], [6.097, 1.611, 9.137], [7.073, 1.446, 6.29], [10.377, 5.223, 7.784], [4.625, 1.343, 8.488], [3.629, 8.592, 6.143], [8.638, 4.91, 9.858], [6.535, 8.962, 6.139], [9.963, 1.967, 6.562], [4.356, 5.309, 8.403], [2.068, 2.438, 12.621], [9.2, 5.596, 5.464], [3.45, 2.631, 11.807], [3.139, 10.46, 10.253], [4.409, 8.363, 11.571], [9.374, 9.957, 8.99], [1.372, 5.433, 5.511], [4.016, 4.548, 5.392], [2.956, 5.472, 7.605], [5.168, 4.098, 7.679], [2.117, 0.875, 8.009], [1.198, 1.241, 14.848], [3.246, 7.139, 5.572], [9.157, 5.873, 8.637], [7.264, 0.94, 12.623], [4.042, 8.602, 24.464], [2.161, 5.069, 18.794], [0.544, 11.416, 24.419], [5.83, 1.209, 20.296], [4.067, 10.326, 20.842], [0.544, 4.796, 22.929], [4.044, 10.048, 22.942], [7.474, 3.893, 16.929], [5.796, 6.211, 22.447], [2.281, 6.42, 20.25], [9.452, 2.44, 18.695], [5.716, 10.326, 18.742], [4.043, 4.795, 22.931], [3.996, 5.081, 20.689], [0.556, 5.068, 20.835], [5.796, 11.461, 22.457], [0.543, 6.161, 24.404], [7.542, 11.415, 24.418], [7.546, 6.162, 24.404], [2.294, 6.21, 22.448], [7.528, 5.044, 20.782], [0.532, 2.33, 20.722], [2.311, 1.241, 20.348], [7.541, 3.358, 24.46], [0.28, 7.49, 19.934], [7.541, 8.602, 24.462], [5.776, 2.531, 18.698], [5.793, 7.457, 24.034], [7.367, 9.071, 18.871], [4.042, 3.356, 24.462], [0.544, 10.049, 22.944], [0.517, 3.693, 19.275], [7.558, 3.754, 18.855], [2.294, 3.681, 22.646], [9.294, 8.935, 22.652], [7.544, 10.048, 22.943], [9.292, 11.461, 22.462], [5.784, 6.408, 20.304], [5.793, 8.934, 22.651], [2.293, 11.462, 22.459], [9.293, 7.456, 24.034], [9.292, 2.214, 24.043], [2.293, 7.457, 24.034], [0.634, 10.302, 20.734], [9.249, 6.257, 20.401], [0.544, 3.358, 24.458], [9.264, 11.608, 20.324], [5.793, 2.21, 24.041], [2.462, 10.393, 18.807], [0.758, 9.193, 18.92], [5.599, 7.796, 18.742], [4.036, 2.329, 20.485], [0.532, 9.272, 16.946], [9.365, 5.042, 18.809], [7.586, 2.294, 20.416], [9.293, 3.682, 22.648], [4.048, 11.414, 24.416], [2.448, 7.871, 18.756], [4.045, 6.161, 24.404], [7.701, 7.5, 20.108], [4.026, 7.575, 20.719], [4.048, 3.83, 16.93], [4.056, 9.009, 19.314], [9.294, 6.21, 22.446], [5.792, 3.682, 22.648], [7.542, 4.797, 22.929], [2.294, 8.936, 22.652], [5.795, 5.056, 18.854], [4.055, 3.766, 18.971], [2.293, 2.212, 24.042], [7.483, 10.303, 20.776], [0.544, 8.602, 24.463], [1.898, 3.571, 16.241], [9.816, 6.656, 16.357], [5.849, 2.44, 16.188], [2.156, 2.578, 18.716], [9.277, 10.091, 18.93], [9.385, 11.053, 16.497], [7.84, 8.556, 17.092], [6.148, 9.539, 15.286], [4.031, 4.14, 12.18], [1.195, 5.921, 11.458], [2.492, 10.037, 16.02], [5.728, 6.069, 16.254]]}, "run_times": ["melt and quench of 2 cells with the learned potential PET-MAD, 64 runs (156 atoms): 1,880 to 4,487 s each on 4 vCPUs (AMD EPYC, Intel Xeon).", "r²SCAN relaxation, 124 runs (156 atoms): 123 to 1,184 s each on 16 vCPUs (AMD EPYC, Intel Xeon).", "HSE06 single point, 4 runs (156 atoms): 455 to 1,571 s each on 16 vCPUs (AMD EPYC, Intel Xeon)."]}